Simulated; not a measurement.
{"formula": "Rb2CaFeF6", "space_group": "I4/mmm", "property": "magnetic ground state among collinear orders", "method": {"name": "r²SCAN+U (U = 2.5 eV on Fe)", "program": "dft", "known_error": "On oxides and halides with a U in our tests, it told rightly whether a magnet has a net moment or is an antiferromagnet in 158 of 184, missed measured ordered moments by 0.3 μB on average, and gave an order to 10 of 11 that really have none. Its competing phases and elements may have used any of our builds. Put on one zero, their energies agreed within 0.13 meV per atom in nine of ten, but about one magnetic run in fifty ended in another state."}, "notes": ["The moments are spins alone, and a site's is that within a sphere whose radius is about 0.4 of its atom's shortest bond.", "A label such as F1 counts that element's sites, in the structure's order.", "In our tests on five chlorides and bromides, the gap in r²SCAN with a U was up to 1.5 eV too narrow. We have tested no fluoride, whose gap may be several eV too narrow."], "caution": "Some of these results are doubtful; see the notes after them.", "structure": {"cell": {"a": 6.134, "c": 8.501}, "sites": [["Rb", "4d", 0, 0.5, 0.25], ["Ca", "2a", 0, 0, 0], ["Fe", "2b", 0, 0, 0.5], ["F", "4e", 0, 0, 0.263], ["F", "8h", 0.2562, 0.2562, 0]], "relaxed_in": "r²SCAN+U (U = 2.5 eV on Fe)", "starting_structure": "a calculated one from the Alexandria database"}, "values": {"magnetic_order": "ferromagnetic", "kind_of_order_is_decided_in_this_method": false, "net_moment_μB_per_formula_unit": 4.0, "magnetisation_T": 0.29, "site_moments_μB": {"Fe": 3.46, "F1": 0.04}, "list_of_orders": [{"order": "spins opposed in half of the Fe–Fe pairs at 6.07 Å and half at 6.13 Å", "energy_meV_per_magnetic_atom": -0.2}, {"order": "spins opposed in all of the Fe–Fe pairs at 6.07 Å and none at 6.13 Å", "energy_meV_per_magnetic_atom": -0.1}, {"order": "spins opposed in half of the Fe–Fe pairs at 6.07 Å and all at 6.13 Å", "energy_meV_per_magnetic_atom": 0.0}, {"order": "parallel spins", "energy_meV_per_magnetic_atom": 0}]}, "ground_state": {"method": "r²SCAN+U", "program": "dft", "energy_above_hull_meV_per_atom": 0}, "notes_on_the_results": {"notes": ["By their coarse meshes of k-points, the list's energies can be several meV off.", "The lowest orders that were compared lie within 1 meV per magnetic atom of each other, so in this method the crystal would order only below about 10 K, if at all, unless other pairs of spins couple more strongly.", "The magnetic order is undecided, since the lowest states are too close to rank with confidence. One of them has opposed spins and no net moment, and the values are for another.", "No state is clearly lower than this one, of those found from five collinear starts. The list's distances and energies, per Fe, are from rougher runs with fewer k-points, on the structure relaxed from parallel spins. With the full k-points, and relaxed only where that promised a gain, the best other state lies 0.2 meV per Fe lower. That is so slight that parallel spins are shown by convention. The gap depends on the order: in r²SCAN+U and on the same k-points, another state, with opposed spins and no net moment, has a gap that is 0.10 eV wider. The list leaves out the state without moments, which lies at +2086.", "The electrons with a U may settle in several states, and this is the lowest that a search found in this cell."]}}